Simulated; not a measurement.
{"formula": "Ti3SiN", "space_group": "Cmcm", "property": "surface energy and work function", "of": {"face": "(0 1 0)", "termination": "Si, with 2 Ti at 1.29 Å beneath it as cut"}, "method": {"name": "r²SCAN on a slab", "program": "dft", "known_error": "In our r²SCAN tests, work functions were 0.2 eV too low on average and up to 0.7 (37 faces of 16 crystals), and five elements' mean surface energies within 21% of measurement; compounds' are untested."}, "notes": ["The surface stress is rough: in our test on one face of a metal, it went from 0.8 to 1.9 N/m with the mesh and the thickness.", "The cut isn't flat, but goes round some atoms.", "The cut breaks 31.9 Ti–Si (2.56 to 2.68 Å) and 15.9 Ti–Ti (3.04 Å) bonds per nm², for the two new faces together.", "The slab is bare and stoichiometric. A learned potential (PET-OMat) chose its cut and starting positions, from which r²SCAN relaxed it. A reconstruction may have been missed, and no other thickness was tried."], "structure": {"cell": {"a": 3.123, "b": 10.369, "c": 8.037}, "sites": [["Ti", "4c", 0, 0.0503, 0.25], ["Ti", "8f", 0, 0.37, 0.0483], ["Si", "4c", 0, 0.7458, 0.25], ["N", "4a", 0, 0, 0]], "relaxed_in": "r²SCAN", "starting_structure": "a calculated one, made by putting other elements into a structure from the Materials Project or the Crystallography Open Database and relaxing it with the learned potential PET-OMat", "slab": {"atoms": 30, "thickness_A": 15.6, "surface_cell": {"a": 3.12, "b": 8.04, "gamma": 90.0}}}, "values": {"surface_energy_J_per_m2": 2.57, "work_function_eV": 4.8, "tensile_surface_stress_averaged_over_directions_N_per_m": 0.6, "outer_atoms_move_out_from_slab_middle_A": {"Si": -0.1}}, "ground_state": {"method": "r²SCAN", "program": "dft", "energy_above_hull_meV_per_atom": 0, "magnetic_order": "none"}, "notes_on_the_results": {"notes": ["Another cut of this face gives 2.48 J/m²."]}, "run_times": {"this_property": ["The learned potential PET-OMat, first guess at the structure, which DFT may not use (10 atoms): 6 s on 4 vCPUs (AMD EPYC).", "The learned potential PET-OMat, screening and relaxations of candidate slabs, 3 runs (at most 112 atoms): from 28 s (1 face) to 4.5 min (14 faces) on 16 vCPUs (AMD EPYC), summing to 6.1 min.", "r²SCAN relaxation in a fixed cell (50 atoms, 30 k-points, cell with vacuum, 5 steps): 4 s on one H100 GPU.", "r²SCAN single point (50 atoms, 56 k-points, cell with vacuum): 45 s on 16 vCPUs (AMD EPYC).", "r²SCAN single point, 2 runs (10 atoms): 43 s (1,568 k-points) and 46 s (1,620 k-points) on 4 vCPUs (Intel Xeon 6975P-C).", "r²SCAN relaxation in a fixed cell, 3 runs (cell with vacuum, 5 steps): from 32 s (30 atoms, 60 k-points) to 1.9 min (60 atoms, 30 k-points) on 16 vCPUs (Intel Xeon), summing to 3.8 min.", "r²SCAN single point, 5 runs: from 12 s (10 atoms, 1,638 k-points) to 66 s (60 atoms, 63 k-points, cell with vacuum) on 16 vCPUs, summing to 3.3 min.", "Together these used 3.8 vCPU-hours and 4 s of an H100.", "These runs were for 4 cuts of its faces together."]}}